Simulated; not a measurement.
{"material": "Cu(111) on Mo-ended Mo₂B(001) (CuAl₂ structure)", "family": "metal films on borides", "design": {"metal": "Cu(111)", "substrate": "Mo2B(001):Mo"}, "interface": "Cu(111) on Mo-ended Mo₂B(001) (CuAl₂ structure)", "metal_structure": "fcc", "model": "A clean film on a clean face, at 0 K. It is strained to a common cell with at least six of its atoms to a layer, and never to a smaller one or a multiple of that, even where the two lattices match, so it usually meets the face at many different sites. The work of adhesion is the work to part them, or twice the metal's surface energy if that is less. The contact angle follows from it by the Young–Dupré equation.", "method": "r²SCAN+rVV10 with PAW at 450 eV, in the DFT code. The learned potential PET-MAD searched for the face's reconstruction and the film's placing, and DFT relaxed the lowest that it found, with the ceramic's lower half held and the film's outer layers rigid. There is no dipole correction. Each material's crystal and surface energy, and an insulator's band edges, were calculated once beforehand, and aren't among this design's timed runs.", "check_against_measurements": {"summary": "The work of adhesion was compared with published wetting, mostly read at second hand (Samsonov 1973, Passerone 2006 and 2007, and others). Nearly all is of liquid drops, whose works were divided by 0.78, the median ratio of the liquids' measured tensions to the calculated surface energies. On 18 pairs, changes were 1.21 J/m² off, against 1.36 for predicting none. All 18 were calculated to wet fully, though 13 were measured at over 90°, perhaps on oxidised faces. Each value is then twice the metal's surface energy, whatever the substrate. With one disputed pair, Cu on TiB₂, the method is no better than predicting no change. The height is unchecked. Those pairs are all on TiB₂, ZrB₂ and HfB₂, so the other borides are unchecked, as are films of Sb, Bi and compounds.", "properties": {"work of adhesion": {"bar": "missed, with an error in a change of 1.21 J/m² where at most 0.45 was allowed, and 55% of signs right where 80% were needed", "least_change_taken_as_resolved": "1.3 J/m²"}}}, "warnings": ["This face's ending names its highest atoms, or an ionic crystal's highest cation, which needn't make up its whole outer plane."], "work_of_adhesion_J_per_m2": 3.71, "work_to_part_J_per_m2": 4.01, "work_to_part_before_sides_relax_J_per_m2": 4.29, "work_to_part_by_PET_MAD_J_per_m2": 3.34, "given_back_as_sides_relax_J_per_m2": {"film": 0.17, "ceramic": 0.11}, "contact_angle_degrees": 0, "metal_surface_energy_J_per_m2": 1.85, "ceramic_surface_energy_mean_of_both_faces_J_per_m2": 3.36, "first_layer_above_highest_ceramic_atom_angstrom": 2.22, "first_layer_to_nearest_ceramic_atom": {"Cu–Mo": {"least_angstrom": 2.5, "mean_angstrom": 2.61, "film_atoms": 23, "film_atoms_near_the_least": 23, "near_means_within_angstrom": 0.35}, "Cu–B": {"least_angstrom": 2.96, "mean_angstrom": 3.74, "film_atoms": 23, "film_atoms_near_the_least": 1, "near_means_within_angstrom": 0.35}}, "in_the_top_angstrom_of_a_cell_of_the_bare_face": "4 Mo and 1 B", "area_angstrom2": 122.3, "film_principal_strains": [0.0297, -0.0593], "angle_as_laid_between_film_shortest_in_plane_bond_and_face_shortest_repeat_degrees": 11.3, "k_mesh": [3, 3, 1], "crystals": ["Mo₂B is indexed in I4/mcm, with a = 5.530 Å, c = 4.740 Å, as DFT relaxed it. It started from the Crystallography Open Database's entry 1511240, which PET-MAD relaxed first."], "structure_relaxed_by_PET_MAD": {"cell_angstrom": [[11.06, 0.0, 0.0], [0.0, 11.06, 0.0], [0.0, 0.0, 27.337]], "elements": ["Mo", "Mo", "Mo", "Mo", "Mo", "Mo", "Mo", "Mo", "Mo", "Mo", "Mo", "Mo", "Mo", "Mo", "Mo", "Mo", "B", "B", "B", "B", "B", "B", "B", "B", "Mo", "Mo", "Mo", "Mo", "Mo", "Mo", "Mo", "Mo", "Mo", "Mo", "Mo", "Mo", "Mo", "Mo", "Mo", "Mo", "B", "B", "B", "B", "B", "B", "B", "B", "Mo", "Mo", "Mo", "Mo", "Mo", "Mo", "Mo", "Mo", "Mo", "Mo", "Mo", "Mo", "Mo", "Mo", "Mo", "Mo", "B", "B", "B", "B", "B", "B", "B", "B", "Mo", "Mo", "Mo", "Mo", "Mo", "Mo", "Mo", "Mo", "Mo", "Mo", "Mo", "Mo", "Mo", "Mo", "Mo", "Mo", "B", "B", "B", "B", "B", "B", "B", "B", "Cu", "Cu", "Cu", "Cu", "Cu", "Cu", "Cu", "Cu", "Cu", "Cu", "Cu", "Cu", "Cu", "Cu", "Cu", "Cu", "Cu", "Cu", "Cu", "Cu", "Cu", "Cu", "Cu", "Cu", "Cu", "Cu", "Cu", "Cu", "Cu", "Cu", "Cu", "Cu", "Cu", "Cu", "Cu", "Cu", "Cu", "Cu", "Cu", "Cu", "Cu", "Cu", "Cu", "Cu", "Cu", "Cu", "Cu", "Cu", "Cu", "Cu", "Cu", "Cu", "Cu", "Cu", "Cu", "Cu", "Cu", "Cu", "Cu", "Cu", "Cu", "Cu", "Cu", "Cu", "Cu", "Cu", "Cu", "Cu", "Cu", "Cu", "Cu", "Cu", "Cu", "Cu", "Cu", "Cu", "Cu", "Cu", "Cu", "Cu", "Cu", "Cu", "Cu", "Cu", "Cu", "Cu", "Cu", "Cu", "Cu", "Cu", "Cu", "Cu"], "positions_angstrom": [[3.648, 10.114, 13.262], [3.75, 4.575, 13.323], [9.316, 10.016, 13.324], [9.249, 4.498, 13.314], [1.04, 9.256, 13.314], [0.996, 3.733, 13.311], [6.448, 9.262, 13.327], [6.554, 3.768, 13.292], [1.783, 6.591, 13.307], [1.737, 1.077, 13.328], [7.346, 6.444, 13.323], [7.362, 0.888, 13.27], [4.45, 7.311, 13.281], [4.636, 1.783, 13.314], [10.076, 7.338, 13.311], [10.032, 1.824, 13.318], [2.758, 8.305, 12.051], [2.808, 2.775, 12.221], [8.259, 8.281, 12.231], [8.279, 2.744, 12.119], [-0.002, 0.005, 12.256], [-0.011, 5.526, 12.231], [5.514, -0.018, 12.202], [5.53, 5.541, 12.198], [0.915, 7.344, 10.952], [0.942, 1.829, 10.973], [6.47, 7.35, 10.977], [6.459, 1.81, 10.961], [3.706, 6.453, 10.945], [3.71, 0.949, 10.971], [9.237, 6.472, 10.971], [9.245, 0.928, 10.963], [4.602, 9.245, 10.954], [4.59, 3.712, 10.969], [10.112, 9.244, 10.972], [10.124, 3.715, 10.957], [1.804, 10.147, 10.958], [1.813, 4.59, 10.977], [7.346, 10.106, 10.975], [7.349, 4.594, 10.951], [2.758, 8.3, 9.813], [2.765, 2.77, 9.748], [8.296, 8.292, 9.746], [8.298, 2.76, 9.78], [-0.004, 0.004, 9.721], [-0.002, 5.527, 9.724], [5.531, -0.001, 9.729], [5.531, 5.529, 9.732], [3.703, 10.123, 8.545], [3.703, 4.593, 8.545], [9.233, 10.123, 8.545], [9.233, 4.593, 8.545], [0.938, 9.233, 8.545], [0.938, 3.702, 8.545], [6.468, 9.233, 8.545], [6.468, 3.702, 8.545], [1.828, 6.468, 8.545], [1.828, 0.938, 8.545], [7.358, 6.468, 8.545], [7.358, 0.938, 8.545], [4.593, 7.358, 8.545], [4.593, 1.828, 8.545], [10.123, 7.358, 8.545], [10.123, 1.828, 8.545], [0.0, 11.06, 7.391], [0.0, 5.53, 7.391], [5.53, 11.06, 7.391], [5.53, 5.53, 7.391], [2.765, 8.295, 7.383], [2.765, 2.765, 7.383], [8.295, 8.295, 7.383], [8.295, 2.765, 7.383], [0.929, 7.368, 6.202], [0.929, 1.838, 6.202], [6.459, 7.368, 6.202], [6.459, 1.838, 6.202], [3.692, 6.459, 6.202], [3.692, 0.929, 6.202], [9.222, 6.459, 6.202], [9.222, 0.929, 6.202], [4.601, 9.222, 6.202], [4.601, 3.692, 6.202], [10.132, 9.222, 6.202], [10.132, 3.692, 6.202], [1.838, 10.131, 6.202], [1.838, 4.601, 6.202], [7.368, 10.131, 6.202], [7.368, 4.601, 6.202], [2.765, 8.295, 5.5], [2.765, 2.765, 5.5], [8.295, 8.295, 5.5], [8.295, 2.765, 5.5], [0.0, 11.06, 5.506], [0.0, 5.53, 5.506], [5.53, 11.06, 5.506], [5.53, 5.53, 5.506], [1.622, 2.61, 15.613], [3.48, 4.031, 15.761], [3.173, 6.406, 15.547], [2.701, 8.716, 15.387], [2.125, -0.023, 15.594], [5.744, 3.162, 15.623], [5.461, 5.574, 15.281], [5.107, 8.037, 15.625], [4.575, 10.36, 15.636], [3.836, 1.612, 15.703], [7.74, 4.722, 15.564], [7.326, 7.156, 15.739], [7.005, 9.611, 15.76], [6.325, 0.877, 15.628], [10.32, 3.606, 15.549], [9.723, 6.038, 15.577], [9.226, 8.504, 15.579], [8.794, 11.132, 15.586], [8.235, 2.416, 15.339], [1.141, 5.114, 15.578], [0.604, 7.511, 15.538], [11.096, 9.891, 15.61], [10.873, 1.175, 15.637], [1.109, 1.222, 17.707], [2.982, 2.705, 17.777], [2.504, 5.123, 17.727], [2.039, 7.484, 17.619], [1.55, 9.855, 17.673], [5.362, 1.769, 17.728], [4.922, 4.179, 17.732], [4.461, 6.561, 17.641], [3.94, 8.945, 17.665], [3.459, 0.269, 17.736], [7.303, 3.204, 17.63], [6.823, 5.618, 17.674], [6.36, 8.053, 17.776], [5.854, 10.436, 17.761], [9.698, 2.219, 17.612], [9.24, 4.612, 17.653], [8.779, 7.026, 17.717], [8.328, 9.454, 17.755], [7.772, 0.807, 17.695], [0.585, 3.652, 17.683], [11.162, 6.063, 17.668], [10.686, 8.459, 17.681], [10.21, 10.894, 17.712], [0.552, -0.139, 19.781], [2.476, 1.304, 19.781], [1.995, 3.708, 19.781], [1.514, 6.113, 19.781], [1.033, 8.517, 19.781], [4.88, 0.342, 19.781], [4.399, 2.747, 19.781], [3.918, 5.151, 19.781], [3.437, 7.555, 19.781], [2.956, 9.96, 19.781], [6.804, 1.785, 19.781], [6.323, 4.189, 19.781], [5.842, 6.594, 19.781], [5.361, 8.998, 19.781], [9.208, 0.823, 19.781], [8.727, 3.228, 19.781], [8.246, 5.632, 19.781], [7.765, 8.036, 19.781], [7.284, 10.441, 19.781], [11.131, 2.266, 19.781], [10.65, 4.67, 19.781], [10.17, 7.074, 19.781], [9.689, 9.479, 19.781], [1.514, 2.426, 21.837], [3.437, 3.869, 21.837], [2.956, 6.273, 21.837], [2.476, 8.677, 21.837], [1.995, 0.022, 21.837], [5.842, 2.907, 21.837], [5.361, 5.311, 21.837], [4.88, 7.716, 21.837], [4.399, 10.12, 21.837], [3.918, 1.464, 21.837], [7.765, 4.35, 21.837], [7.284, 6.754, 21.837], [6.804, 9.158, 21.837], [6.323, 0.502, 21.837], [10.17, 3.388, 21.837], [9.689, 5.792, 21.837], [9.208, 8.197, 21.837], [8.727, 10.601, 21.837], [8.246, 1.945, 21.837], [1.033, 4.83, 21.837], [0.552, 7.235, 21.837], [11.131, 9.639, 21.837], [10.65, 0.983, 21.837]]}, "structure_relaxed_by_DFT": {"cell_angstrom": [[11.06, 0.0, 0.0], [0.0, 11.06, 0.0], [0.0, 0.0, 27.337]], "elements": ["Mo", "Mo", "Mo", "Mo", "Mo", "Mo", "Mo", "Mo", "Mo", "Mo", "Mo", "Mo", "Mo", "Mo", "Mo", "Mo", "B", "B", "B", "B", "B", "B", "B", "B", "Mo", "Mo", "Mo", "Mo", "Mo", "Mo", "Mo", "Mo", "Mo", "Mo", "Mo", "Mo", "Mo", "Mo", "Mo", "Mo", "B", "B", "B", "B", "B", "B", "B", "B", "Mo", "Mo", "Mo", "Mo", "Mo", "Mo", "Mo", "Mo", "Mo", "Mo", "Mo", "Mo", "Mo", "Mo", "Mo", "Mo", "B", "B", "B", "B", "B", "B", "B", "B", "Mo", "Mo", "Mo", "Mo", "Mo", "Mo", "Mo", "Mo", "Mo", "Mo", "Mo", "Mo", "Mo", "Mo", "Mo", "Mo", "B", "B", "B", "B", "B", "B", "B", "B", "Cu", "Cu", "Cu", "Cu", "Cu", "Cu", "Cu", "Cu", "Cu", "Cu", "Cu", "Cu", "Cu", "Cu", "Cu", "Cu", "Cu", "Cu", "Cu", "Cu", "Cu", "Cu", "Cu", "Cu", "Cu", "Cu", "Cu", "Cu", "Cu", "Cu", "Cu", "Cu", "Cu", "Cu", "Cu", "Cu", "Cu", "Cu", "Cu", "Cu", "Cu", "Cu", "Cu", "Cu", "Cu", "Cu", "Cu", "Cu", "Cu", "Cu", "Cu", "Cu", "Cu", "Cu", "Cu", "Cu", "Cu", "Cu", "Cu", "Cu", "Cu", "Cu", "Cu", "Cu", "Cu", "Cu", "Cu", "Cu", "Cu", "Cu", "Cu", "Cu", "Cu", "Cu", "Cu", "Cu", "Cu", "Cu", "Cu", "Cu", "Cu", "Cu", "Cu", "Cu", "Cu", "Cu", "Cu", "Cu", "Cu", "Cu", "Cu", "Cu"], "positions_angstrom": [[3.572, 10.238, 13.202], [3.688, 4.604, 13.296], [9.28, 10.002, 13.281], [9.216, 4.56, 13.245], [1.078, 9.271, 13.288], [0.919, 3.691, 13.228], [6.362, 9.214, 13.27], [6.601, 3.707, 13.255], [1.8, 6.502, 13.237], [1.8, 1.108, 13.281], [7.385, 6.462, 13.301], [7.451, 0.831, 13.21], [4.429, 7.361, 13.26], [4.714, 1.801, 13.267], [10.135, 7.366, 13.227], [9.958, 1.834, 13.292], [2.75, 8.317, 11.99], [2.816, 2.793, 12.119], [8.254, 8.28, 12.133], [8.291, 2.746, 11.982], [0.002, 0.018, 12.248], [-0.012, 5.529, 12.094], [5.53, -0.017, 12.097], [5.53, 5.538, 12.252], [0.92, 7.357, 10.908], [0.937, 1.821, 10.925], [6.448, 7.338, 10.948], [6.457, 1.812, 10.914], [3.717, 6.461, 10.918], [3.711, 0.952, 10.925], [9.227, 6.466, 10.92], [9.258, 0.911, 10.905], [4.597, 9.242, 10.917], [4.611, 3.725, 10.949], [10.118, 9.247, 10.93], [10.132, 3.709, 10.908], [1.798, 10.156, 10.904], [1.825, 4.604, 10.921], [7.351, 10.107, 10.931], [7.336, 4.604, 10.913], [2.762, 8.301, 9.811], [2.771, 2.776, 9.776], [8.288, 8.288, 9.769], [8.294, 2.76, 9.815], [-0.001, 0.001, 9.701], [-0.002, 5.532, 9.752], [5.53, -0.003, 9.753], [5.528, 5.532, 9.707], [3.703, 10.123, 8.545], [3.703, 4.593, 8.545], [9.233, 10.123, 8.545], [9.233, 4.593, 8.545], [0.938, 9.233, 8.545], [0.938, 3.702, 8.545], [6.468, 9.233, 8.545], [6.468, 3.702, 8.545], [1.828, 6.468, 8.545], [1.828, 0.938, 8.545], [7.358, 6.468, 8.545], [7.358, 0.938, 8.545], [4.593, 7.358, 8.545], [4.593, 1.828, 8.545], [10.123, 7.358, 8.545], [10.123, 1.828, 8.545], [0.0, 11.06, 7.391], [0.0, 5.53, 7.391], [5.53, 11.06, 7.391], [5.53, 5.53, 7.391], [2.765, 8.295, 7.383], [2.765, 2.765, 7.383], [8.295, 8.295, 7.383], [8.295, 2.765, 7.383], [0.929, 7.368, 6.202], [0.929, 1.838, 6.202], [6.459, 7.368, 6.202], [6.459, 1.838, 6.202], [3.692, 6.459, 6.202], [3.692, 0.929, 6.202], [9.222, 6.459, 6.202], [9.222, 0.929, 6.202], [4.601, 9.222, 6.202], [4.601, 3.692, 6.202], [10.132, 9.222, 6.202], [10.132, 3.692, 6.202], [1.838, 10.131, 6.202], [1.838, 4.601, 6.202], [7.368, 10.131, 6.202], [7.368, 4.601, 6.202], [2.765, 8.295, 5.5], [2.765, 2.765, 5.5], [8.295, 8.295, 5.5], [8.295, 2.765, 5.5], [0.0, 11.06, 5.506], [0.0, 5.53, 5.506], [5.53, 11.06, 5.506], [5.53, 5.53, 5.506], [1.672, 2.624, 15.538], [3.547, 4.024, 15.724], [3.195, 6.405, 15.499], [2.736, 8.72, 15.323], [2.138, -0.021, 15.546], [5.787, 3.158, 15.596], [5.483, 5.567, 15.209], [5.142, 8.004, 15.609], [4.61, 10.324, 15.544], [3.88, 1.593, 15.632], [7.76, 4.714, 15.507], [7.361, 7.134, 15.707], [7.05, 9.587, 15.65], [6.346, 0.852, 15.543], [10.323, 3.605, 15.459], [9.767, 6.032, 15.488], [9.264, 8.476, 15.508], [8.845, 11.13, 15.558], [8.238, 2.4, 15.304], [1.172, 5.086, 15.493], [0.648, 7.499, 15.458], [11.108, 9.89, 15.567], [10.928, 1.184, 15.562], [1.142, 1.2, 17.637], [3.014, 2.674, 17.706], [2.524, 5.09, 17.659], [2.064, 7.458, 17.555], [1.58, 9.828, 17.609], [5.392, 1.731, 17.659], [4.954, 4.149, 17.691], [4.492, 6.527, 17.593], [3.965, 8.918, 17.61], [3.494, 0.239, 17.662], [7.335, 3.175, 17.59], [6.852, 5.591, 17.622], [6.397, 8.025, 17.72], [5.888, 10.395, 17.67], [9.725, 2.185, 17.546], [9.27, 4.584, 17.58], [8.816, 6.995, 17.652], [8.358, 9.43, 17.666], [7.791, 0.782, 17.634], [0.609, 3.621, 17.604], [11.191, 6.034, 17.601], [10.715, 8.431, 17.614], [10.245, 10.87, 17.66], [0.59, -0.159, 19.706], [2.514, 1.284, 19.706], [2.033, 3.688, 19.706], [1.552, 6.092, 19.706], [1.071, 8.497, 19.706], [4.918, 0.322, 19.706], [4.437, 2.726, 19.706], [3.956, 5.131, 19.706], [3.475, 7.535, 19.706], [2.995, 9.94, 19.706], [6.842, 1.765, 19.706], [6.361, 4.169, 19.706], [5.88, 6.573, 19.706], [5.399, 8.978, 19.706], [9.246, 0.803, 19.706], [8.765, 3.207, 19.706], [8.284, 5.612, 19.706], [7.803, 8.016, 19.706], [7.322, 10.42, 19.706], [11.17, 2.245, 19.706], [10.689, 4.65, 19.706], [10.208, 7.054, 19.706], [9.727, 9.459, 19.706], [1.552, 2.406, 21.762], [3.475, 3.848, 21.762], [2.995, 6.253, 21.762], [2.514, 8.657, 21.762], [2.033, 0.001, 21.762], [5.88, 2.887, 21.762], [5.399, 5.291, 21.762], [4.918, 7.695, 21.762], [4.437, 10.1, 21.762], [3.956, 1.444, 21.762], [7.803, 4.329, 21.762], [7.322, 6.734, 21.762], [6.842, 9.138, 21.762], [6.361, 0.482, 21.762], [10.208, 3.368, 21.762], [9.727, 5.772, 21.762], [9.246, 8.176, 21.762], [8.765, 10.581, 21.762], [8.284, 1.925, 21.762], [1.071, 4.81, 21.762], [0.59, 7.214, 21.762], [11.17, 9.619, 21.762], [10.689, 0.963, 21.762]]}, "work_of_adhesion_is_capped": "The calculated work to part is larger than the metal's own work of cohesion, so the work of adhesion is the latter. The work to part is the interface's, and a margin of under about 0.1 J/m² doesn't settle which would break first.", "run_times": ["search of a film's placings with PET-MAD (188 atoms): 93 s on 16 vCPUs (AMD EPYC).", "r²SCAN+rVV10 relaxation of a slab (188 atoms): 2,166 s on 60 vCPUs (Intel Xeon).", "r²SCAN+rVV10 relaxation of a slab, 4 runs (92 to 96 atoms): 132 to 1,298 s each on 16 vCPUs (AMD EPYC, Intel Xeon)."]}